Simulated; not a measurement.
{"formula": "CoRh9Ir2", "space_group": "P4/mmm", "property": "magnetocrystalline anisotropy and orbital moments", "method": {"name": "r²SCAN with spin–orbit coupling, in the projected form, by second variation, summed by tetrahedra", "program": "dft", "known_error": "On 20 ferromagnetic metals in our tests, given their measured structures and orders, it had the measured easy direction for 16 and the anisotropy constant within a factor of two for 10, but another order can reverse its sign. r²SCAN has no unique form for spins that can tilt. On 60 random magnets with small cells, in the DFT code but with smearing, older PAW data and coarser k-meshes, the spin–orbit part in its multicollinear form, which we trust less, differed from the projected form's by a median of 21%, and had the other sign for 6. In the projected form, second variation came within 10% of self-consistent runs for 56 of the 58 of those that had both."}, "notes": ["With so heavy an element, second variation can be a third off a self-consistent result.", "The anisotropy is for 0 K, and includes the dipolar energy. We haven't tested the orbital moments against measurements.", "An element's sites are numbered as they come in the structure.", "The remaining notes are on the crystal's structure and ground state.", "r²SCAN puts the magnetic metals Cr, Fe and Co too low in energy beside many of their compounds, so one that has been made can seem unstable, most of all where that element is among its competing phases.", "r²SCAN can give a metal moments that are too large, or that the real one lacks, and can choose the wrong order."], "values": {"anisotropy_constant_MJ_per_m3": 1.15, "anisotropy_energy_meV_per_magnetic_atom": 1.2, "easy_axis": "c", "direction_is_clear_of_the_k_point_error": true, "orbital_moments_μB": {"spins along c": {"Co": 0.064, "Rh1": 0.015, "Rh3": -0.003, "Rh4": 0.017, "Ir": 0.022}, "spins along a": {"Co": 0.074, "Rh1": 0.015, "Rh3": 0.002, "Rh4": 0.019, "Ir": 0.036}}}, "structure": {"cell": {"a": 3.801, "c": 11.325}, "sites": [["Co", "1a", 0, 0, 0], ["Rh", "1c", 0.5, 0.5, 0], ["Rh", "2e", 0, 0.5, 0.5], ["Rh", "2h", 0.5, 0.5, 0.3337], ["Rh", "4i", 0, 0.5, 0.1631], ["Ir", "2g", 0, 0, 0.3297]], "relaxed_in": "r²SCAN", "starting_structure": "a calculated one from the Alexandria database"}, "ground_state": {"method": "r²SCAN", "program": "dft", "energy_above_hull_meV_per_atom": 22, "magnetic_order": "antiferromagnetic"}, "notes_on_the_results": {"notes": ["In the calculated order, spins are parallel out to 10.75 Å, and opposed in all of the Co–Co pairs at 11.33 Å and in none at 11.40 Å. The real crystal's pattern can be another.", "Spin–orbit coupling is added to the collinear state by second variation. In r²SCAN the spin moments within atomic spheres are Co ±2.21, Rh1 ±0.28, Rh4 ±0.24, Ir ±0.10 μB.", "The easy axis is c. Spins at right angles to it, along a, cost 1.18 meV per magnetic atom more, so K = 1.15 MJ/m³, to within about 0.12 from the k-points and how they are summed.", "In meV per magnetic atom, the energy along a less that along c is made of +0.99 from spin–orbit coupling in second variation with smearing, +0.24 from removing the smearing and −0.06 from the dipolar fields between the atoms (without a sample's shape). Half the change in each element's spin–orbit energy is Co −0.16, Rh +0.25, Ir +0.78. That splits what two elements cause together equally between them, and would add up to the first part if second order were exact.", "Orbital moments are means over a site's atoms, projected on orthogonalised (Löwdin) atomic orbitals, in second variation, and positive where parallel to the atom's spin.", "The dipolar part is summed over the spin density of the run without spin–orbit coupling. It leaves out each atom's field on itself, taking an atom to be all the points that lie nearest to it.", "In its projected form, r²SCAN sees the spin density only along the direction that is being tested, so a tilt of the spins away from that direction has no exchange field.", "The finest k-mesh has 4,374 points. The directions' energies are summed on it by tetrahedra, which have no smearing but converge more slowly with the k-mesh. The density, the spin and orbital moments and the elements' shares have a Gaussian smearing of 0.1 eV. The PAW data and the cutoff, of 627 eV, are the defaults of the DFT code."]}, "run_times": {"this_property": ["r²SCAN single point (24 atoms, 162 k-points, spin-polarised): 43 s on 16 vCPUs (Intel Xeon).", "NumPy and SciPy, dipolar sum over the spin density: 11 s on 16 vCPUs (Intel Xeon).", "r²SCAN single point with force-theorem magnetic anisotropy, continued from the converged state, 3 runs (24 atoms, 162 k-points, spin-polarised): from 2.1 min to 13 min (4,374-point k-mesh for the non-self-consistent bands) on 16 vCPUs (Intel Xeon), summing to 21 min.", "Together these used 5.9 vCPU-hours."]}}